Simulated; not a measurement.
{"formula": "SrPd8Ga4", "space_group": "I4/mmm", "property": "relaxed structure and formation energy", "method": {"name": "r²SCAN", "program": "dft", "known_error": "On alloys and other crystals with few anions or none in our tests, it missed measured formation enthalpies by 0.05 eV per atom and volumes by 1.5% on average. Its competing phases and elements may have used any of our builds. Put on one zero, their energies agreed within 0.13 meV per atom in nine of ten, but about one magnetic run in fifty ended in another state."}, "notes": ["A learned potential took the relaxation's first steps, and DFT finished it. No distortion of lower symmetry was looked for, except any that an order of spins or orbitals brings, so the crystal may be unstable against one.", "The hull is built from a list of measured and predicted phases of these elements, in the same method. Most of those were relaxed by a learned potential and then loosely by DFT, which in a few left the potential's cell as it was.", "In our tests the cohesive energies of 22 transition metals missed by 0.4 eV per atom on average, and a compound carries its elements' errors in proportion.", "The states at the Fermi level are averaged over about 0.1 eV.", "A label such as Pd1 counts that element's sites, in the structure's order.", "The formation energy is relative to fcc Sr (ferromagnetic in r²SCAN, unlike the real metal; the moments lower that metal by about 8 meV per Sr atom), fcc Pd (ferromagnetic in r²SCAN, unlike the real metal; the moments lower that metal by about 10 meV per Pd atom) and α-Ga.", "Our list of phases has no other structure of this formula, so none was compared."], "values": {"formation_energy_eV_per_atom": -0.621, "energy_above_hull_meV_per_atom": 76, "cohesive_energy_eV_per_atom": 4.16, "band_gap_eV": 0.0, "states_at_fermi_level_per_eV_per_atom": 0.32, "unenhanced_sommerfeld_coefficient_mJ_per_K2_per_mol_of_atoms": 0.74, "density_g_per_cm3": 9.67, "volume_Å3_per_atom": 16.08, "magnetic_order": "none", "dimensions_of_bonding": 3, "is_polar": false, "nearest_neighbours_Å": {"Pd–Ga": 2.59, "Sr–Pd": 3.03}, "neighbours": {"Sr": "12 Pd (4 at 3.03 and 8 at 3.33 Å) and 8 Ga at 3.40 Å", "Pd1": "4 Ga at 2.71 Å, 9 Pd (5 at 2.79 to 2.86 and 4 at 3.32 Å) and 1 Sr at 3.03 Å", "Pd2": "4 Ga at 2.59 Å, 6 Pd (2 at 2.80, 2 at 2.82 and 2 at 2.86 Å) and 2 Sr at 3.33 Å [distorted icosahedron]", "Ga": "8 Pd (4 at 2.59 and 4 at 2.71 Å), 2 Ga at 2.67 Å and 2 Sr at 3.40 Å [icosahedron]"}, "lowest_mixture_of_other_formulas": [{"formula": "Pd2Ga", "space_group": "Pnma", "share_of_atoms": 0.615, "formation_energy_eV_per_atom": -0.645, "structure_is_from": "the Materials Project"}, {"formula": "SrPd3Ga2", "space_group": "P6/mmm", "share_of_atoms": 0.231, "formation_energy_eV_per_atom": -0.812, "structure_is_from": "OQMD"}, {"formula": "Sr3Pd7Ga2", "space_group": "R-3m", "share_of_atoms": 0.154, "formation_energy_eV_per_atom": -0.737, "structure_is_by_analogy": true}], "energy_above_that_mixture_meV_per_atom": 76}, "structure": {"cell": {"a": 8.851, "c": 5.338}, "sites": [["Sr", "2a", 0, 0, 0], ["Pd", "8i", 0.3423, 0, 0], ["Pd", "8j", 0.2745, 0.5, 0], ["Ga", "8f", 0.25, 0.25, 0.25]], "relaxed_in": "r²SCAN", "before_relaxation": {"source": "a calculated one from the Alexandria database", "space_group": "I4/mmm", "cell": {"a": 8.943, "c": 5.383}, "sites": [["Sr", "2a", 0, 0, 0], ["Pd", "8i", 0.3422, 0, 0], ["Pd", "8j", 0.275, 0.5, 0], ["Ga", "8f", 0.25, 0.25, 0.25]]}}, "notes_on_the_results": {"notes": ["No lower state came from starting with parallel spins."]}, "run_times": {"relaxation_and_ground_state": ["The learned potential PET-MAD, first guess at the structure, which DFT may not use (13 atoms): 10 s on 4 vCPUs (AMD EPYC).", "r²SCAN single point, 5 runs (13 atoms): from 8 s (160 k-points, light settings) to 19 s (45 k-points, spin-polarised) on 4 vCPUs, summing to 68 s.", "r²SCAN relaxation, 2 runs (13 atoms): 18 s (500 k-points, 4 steps) and 19 s (180 k-points, 5 steps) on 16 vCPUs.", "r²SCAN single point with band energies (13 atoms, 256 k-points, bands at 139 k-points): 11 s on 16 vCPUs (AMD EPYC).", "Together these used 18 vCPU-minutes."]}}